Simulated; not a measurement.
{"formula": "MgPd6Au2", "space_group": "P4_2/mnm", "property": "Bader charges", "method": {"name": "r²SCAN, with Bader's analysis of the density", "program": "our DFT code", "known_error": "In our tests on over 100 crystals, our DFT code's and VASP's mean charges of an element differed by 0.01 e in the median, and by about 0.3 e at most, in perchlorates, where our DFT code's match a calculation with all the electrons."}, "notes": ["Sites are numbered by element in the order of the structure's list, and are given only where an element's atoms differ by 0.05 e or more.", "A Bader charge is not an oxidation state: in a salt it's usually smaller, and in an alloy it also counts how the atoms share the space.", "Our own script averages the atoms' charges, and gives any maximum of the density on a bond between two like atoms of a non-metal or metalloid to those atoms.", "Electrons between the atoms, as in an electride, count as an atom's unless the density has a maximum there.", "The values leave out spin–orbit coupling."], "structure": {"cell": {"a": 8.403, "c": 3.967}, "sites": [["Mg", "2a", 0, 0, 0], ["Pd", "4f", 0.3342, 0.3342, 0], ["Pd", "8i", 0.0003, 0.3336, 0], ["Au", "4g", 0.3329, 0.6671, 0]], "relaxed_in": "r²SCAN", "starting_structure": "a calculated one from the Alexandria database"}, "values": {"mean_charges_e": {"Mg": 1.64, "Pd": -0.14, "Au": -0.41}, "charges_of_unlike_sites_e": {"Pd1": -0.2, "Pd2": -0.1}, "mean_basin_volumes_Å3": {"Mg": 5.3, "Pd": 16.2, "Au": 18.9}}, "ground_state": {"method": "r²SCAN", "program": "our DFT code", "energy_above_hull_meV_per_atom": 0, "magnetic_order": "none"}, "run_times": {"this_property": ["Our DFT code, r²SCAN single point with Bader charges (18 atoms, 350 k-points): 12 s on 16 vCPUs (AMD EPYC)."]}}